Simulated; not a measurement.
{"formula": "ScIrSi", "space_group": "Pnma", "property": "optical response and colour of a metal", "method": {"name": "r²SCAN", "program": "dft", "known_error": "In our tests on 21 metals, its reflectance near 633 nm missed the measured one by 4 percentage points in the median, but by 19 to 28 in copper, TiN and AuAl₂, and in an earlier test by 38 in VN."}, "notes": ["The spectrum is that of independent particles, without local fields or spin–orbit coupling. The free electrons' damping isn't calculated, but taken as 0.1 eV. The transitions between bands are smeared by 0.1 eV, and their lifetimes, which would smooth peaks and dips, are left out.", "A reflectance is a flat surface's at normal incidence, and the colour is that of its mirror reflection in daylight. They and ε are means over polarisations. The film is free-standing and has that mean ε, and the sunlight is AM1.5G. The sphere is far smaller than the wavelength, and a value for a range is a mean over photon energy.", "The lowest plasmon is taken as the first energy at which ε₁ rises through zero with an ε₂ under 2, or under 5 if that zero is sharp. The strongest peak of energy loss can lie far higher. Over 8 eV ε₁ often grazes zero, so the plasmon can be many eV wide, and another zero could have counted. Its energy hasn't been tested against measurement."], "values": {"unscreened_plasma_energy_of_free_electrons_eV": 1.92, "least_unscreened_plasma_energy_over_polarisations_eV": 1.5, "polarisation_of_plasmon_and_onset": "along b", "lowest_plasmon_eV": 19.87, "interband_onset_eV": null, "reflectance_percent": {"450 nm": 44, "550 nm": 45, "633 nm": 45, "650 nm": 44}, "permittivity_at_633_nm": {"ε1": 12, "ε2": 15}, "interband_ε2": {"0.5 eV": 10, "0.75 eV": 20, "1 eV": 21, "1.25 eV": 18, "1.5 eV": 18, "2 eV": 16, "3 eV": 13, "5 eV": 10}, "colour_CIELAB": {"L*": 73, "a*": 0, "b*": 1, "C*": 1}, "sunlight_absorbed_by_an_opaque_piece_percent": 53, "daylight_through_a_10_nm_film_percent": 25, "width_of_hyperbolic_range_eV": 0.0, "absorption_of_a_small_sphere_in_water_um2_per_um3": {"400 to 700 nm": 11, "700 to 1350 nm": 4.1}, "mean_interband_ε2_from_800_to_2500_nm": 19}, "structure": {"cell": {"a": 6.472, "b": 4.058, "c": 7.268}, "sites": [["Sc", "4c", 0.0095, 0.25, 0.1867], ["Ir", "4c", 0.1601, 0.25, 0.5602], ["Si", "4c", 0.2904, 0.25, 0.8797]], "relaxed_in": "r²SCAN", "starting_structure": "a calculated one from the Materials Project"}, "ground_state": {"method": "r²SCAN", "program": "dft", "energy_above_hull_meV_per_atom": 0, "magnetic_order": "none"}, "notes_on_the_results": {"notes": ["The free electrons' plasma energy is 1.92 eV (1.5 along a, 2.1 along b and 2.1 along c). The plasmon is given for light polarised along b, where the crystal conducts best. That polarisation's ε₁ first rises through zero at 0.37 eV, but with an ε₂ of 15 that is too damped to count as a plasmon. The lowest zero that is sharp, or has little loss, is the plasmon at 19.87 eV.", "Up to 8 eV, the mean ε₂ of the transitions between bands has a local peak of 23 at 0.9 eV. For light polarised along b, the ε₂ of the transitions between bands is already over 1 at 0.3 eV, the lowest energy that is looked at, so no onset is given. A clear window, in which it stays under 1 just above the plasmon, is looked for only where the plasmon lies under 5 eV.", "At 633 nm, depending on the polarisation, it reflects 47% along a, 46% along b and 42% along c, a contrast of 5 points.", "The absorption of a small sphere of it in water has no strong, clear peak between 0.5 and 5 eV, but rises to 43 μm² per μm³ by 5 eV. The sphere's plasmon needs ε₁ near −3.5 and a small ε₂.", "From 5.97 eV to 7.21 eV, ε₁ is negative for one polarisation and positive for another, and that is the widest of several such stretches. But to count as hyperbolic it has to be larger in size than ε₂ in both, and no such range is 0.05 eV wide. Within that stretch it comes nearest at 6.20 eV, where ε is −1.3 + 7.4i along a, −1.3 + 7.3i along b and 0.98 + 8.5i along c."]}, "run_times": {"this_property": ["r²SCAN single point with independent-particle optics (12 atoms, 320 k-points, 98 empty bands): 28 min on 4 vCPUs (AMD EPYC)."]}}